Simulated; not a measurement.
{"formula": "CeHg3Se2F6", "space_group": "C2/m", "property": "Bader charges", "method": {"name": "r²SCAN+rVV10, with Bader's analysis of the density", "program": "our DFT code", "known_error": "In our tests on over 100 crystals, our DFT code's and VASP's mean charges of an element differed by 0.01 e in the median, and by about 0.3 e at most, in perchlorates, where our DFT code's match a calculation with all the electrons."}, "notes": ["Sites are numbered by element in the order of the structure's list, and are given only where an element's atoms differ by 0.05 e or more.", "A Bader charge is not an oxidation state: in a salt it's usually smaller, and in an alloy it also counts how the atoms share the space.", "Our own script averages the atoms' charges, and gives any maximum of the density on a bond between two like atoms of a non-metal or metalloid to those atoms.", "The values leave out spin–orbit coupling.", "The remaining notes are on the crystal's structure and ground state.", "The gap of a halide in r²SCAN+rVV10 is typically 25 to 35% too narrow, by our tests."], "caution": "The crystal's structure or ground state is in some doubt; see the notes after the results.", "values": {"mean_charges_e": {"Ce": 2.64, "Hg": 0.66, "Se": -0.11, "F": -0.74}, "charges_of_unlike_sites_e": {"Hg1": 0.57, "Hg2": 0.71}, "mean_basin_volumes_Å3": {"Ce": 14.9, "Hg": 23.8, "Se": 24.2, "F": 13.7}}, "structure": {"cell": {"a": 13.074, "b": 8.156, "c": 4.071, "beta": 92.66}, "sites": [["Ce", "2a", 0, 0, 0], ["Hg", "2d", 0, 0.5, 0.5], ["Hg", "4f", 0.25, 0.25, 0.5], ["Se", "4i", 0.3241, 0, 0.241], ["F", "4i", 0.0949, 0, 0.538], ["F", "8j", 0.1012, 0.2127, 1.0518]], "relaxed_in": "r²SCAN+rVV10", "starting_structure": "a calculated one from the Alexandria database"}, "ground_state": {"method": "r²SCAN+rVV10", "program": "our DFT code", "energy_above_hull_meV_per_atom": 6, "magnetic_order": "none"}, "notes_on_the_results": {"notes": ["The remaining notes are on the crystal's structure and ground state.", "The crystal's relaxation moved far from the starting structure.", "The crystal's strongest bonds, judged by their lengths, formed layers before its relaxation, and now form a three-dimensional network.", "The crystal lies 6 meV per atom above another structure of this formula, one from our own calculations in space group P321."]}, "run_times": {"this_property": ["Our DFT code, r²SCAN+rVV10 single point with Bader charges (12 atoms, 189 k-points): 11 s on 16 vCPUs (AMD EPYC)."]}}